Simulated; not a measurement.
{"formula": "C22H30Cl4N8Pd", "space_group": "P-1", "property": "band gap", "method": {"name": "HSE06, without phonons or spin–orbit coupling, but for the values that name the coupling", "program": "dft", "known_error": ""}, "notes": ["If this gap lies between the filled and the empty d levels of Pd, excitations within that shell can absorb light far below it.", "Coordinates of k are in the reciprocal axes of the conventional cell."], "structure": {"cell": {"a": 8.153, "b": 8.837, "c": 10.496, "alpha": 90.49, "beta": 108.81, "gamma": 113.3}, "sites": [["Pd", "1a", 0, 0, 0], ["C", "2i", 0.151, 0.3403, 0.5694], ["C", "2i", 0.1825, 0.2409, 0.4669], ["C", "2i", 0.2155, 0.6798, 0.0595], ["C", "2i", 0.2212, 0.1018, 0.5171], ["C", "2i", 0.2487, 0.7574, 0.8357], ["C", "2i", 0.2829, 0.6904, 0.7353], ["C", "2i", 0.2834, 0.5292, 0.8949], ["C", "2i", 0.3121, 0.8747, 0.2729], ["C", "2i", 0.3229, 0.749, 0.359], ["C", "2i", 0.3338, 0.4368, 0.6901], ["C", "2i", 0.3564, 0.849, 0.1452], ["N", "2i", 0.2501, 0.6554, 0.9341], ["N", "2i", 0.2509, 0.9903, 0.5568], ["N", "2i", 0.3037, 0.5489, 0.7742], ["N", "2i", 0.3315, 0.6457, 0.424], ["H", "2i", 0.0396, 0.258, 0.6046], ["H", "2i", 0.0565, 0.1896, 0.3738], ["H", "2i", 0.0699, 0.6708, 0.0297], ["H", "2i", 0.103, 0.4286, 0.5154], ["H", "2i", 0.1692, 0.872, 0.2451], ["H", "2i", 0.2247, 0.5773, 0.1145], ["H", "2i", 0.2218, 0.8665, 0.8444], ["H", "2i", 0.2937, 0.7308, 0.6407], ["H", "2i", 0.286, 0.4263, 0.9494], ["H", "2i", 0.3013, 0.3217, 0.4373], ["H", "2i", 0.344, 0.9485, 0.0868], ["H", "2i", 0.378, 0.3536, 0.7546], ["H", "2i", 0.4136, 0.9967, 0.3332], ["H", "2i", 0.4497, 0.5135, 0.6566], ["H", "2i", 0.503, 0.8617, 0.1732], ["Cl", "2i", 0.1421, 0.0988, 0.8413], ["Cl", "2i", 0.2044, 0.2517, 0.1429]], "relaxed_in": "r²SCAN+rVV10", "starting_structure": "a measured one from the Crystallography Open Database"}, "values": {"band_gap_eV": 3.66, "gap_type": "direct", "valence_top_at": "zone-boundary point k = (0, 0.5, 0)", "conduction_bottom_at": "zone-boundary point k = (0, 0.5, 0)", "least_direct_gap_eV": 3.66, "band_gap_with_spin_orbit_eV": 3.6}, "ground_state": {"method": "r²SCAN+rVV10", "program": "dft", "energy_above_hull_meV_per_atom": 232, "band_gap_eV": 2.29, "magnetic_order": "none"}, "notes_on_the_results": {"notes": ["The valence bands are as high at the zone-boundary point k = (0, 0.5, −0.5), to within 0.01 eV.", "The gap with spin–orbit coupling is HSE06's, less the 0.06 eV that the coupling takes from the gap in r²SCAN on this structure.", "The remaining notes are on the crystal's structure and ground state.", "Its volume ends 5% smaller than in the measured structure from which it began. The calculation leaves out thermal and zero-point expansion."]}, "run_times": {"this_property": ["HSE06 single point with band energies (65 atoms, 18 k-points, bands at 6 k-points): 72 s on 32 vCPUs (Intel Xeon).", "r²SCAN single point, 2 runs (65 atoms): 13 s (18 k-points) and 15 s (60 k-points) on 16 vCPUs.", "r²SCAN single point with band energies, 2 runs (65 atoms, 18 k-points): 12 s (bands at 16 k-points) and 50 s (bands at 70 k-points) on 16 vCPUs (Intel Xeon).", "r²SCAN+SOC single point with band energies (65 atoms, 18 k-points, with a search for the band edges over many further k-points): 23 s on 16 vCPUs (AMD EPYC).", "Together these used 69 vCPU-minutes.", "Of these, the runs added for a study of the band edges with spin–orbit coupling (methods run: r²SCAN, r²SCAN+SOC) used 30 vCPU-minutes.", "A calculation may also rest on runs that weren't added for it."]}}